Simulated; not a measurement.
{"formula": "CaMoSbO6", "space_group": "C2/c", "property": "phonon spectrum", "method": {"name": "harmonic phonons by finite displacements in r²SCAN+U", "program": "The DFT code for the forces and phonopy 4.13 for the interpolation, with our own scripts for the force constants and sums", "known_error": "In our tests of r²SCAN on magnetic insulators, mostly with a U, the highest optical frequency at Γ, without any longitudinal shift, was typically 1% from the measured one and at worst 35% (17 crystals), and the entropy, which lacks the spins' part, up to 22% too low (4)."}, "notes": ["The force constants are from frozen waves at 6 distinct wavevectors, on a superlattice that is at least 10 Å across.", "The LO–TO splitting is from Born charges and ε∞ found by perturbation theory with PBEsol+U, on the crystal as relaxed in PBEsol+U, with a U of 4.38 eV on Mo, so the longitudinal modes and the highest frequency are less sure than the rest.", "The optical frequencies at Γ are without the shift of the longitudinal modes.", "The sums over the modes are given whether or not the crystal survives to each temperature, and leave out anharmonicity, thermal expansion and the spins' part.", "An instability between the calculated wavevectors could be missed, as could a weak one to a uniform strain.", "The Debye temperature is that of a Debye spectrum with the same mean frequency, and can lie far from the usual one, which rests on the sound waves.", "The dispersion's lines are in the reciprocal axes of the conventional cell, and run from Γ up to the wave that doubles the primitive cell. A point with * is interpolated, which is least sure for the lowest branches, and can make a real mode imaginary. At ζ = 0 the longitudinal modes have their shift for that direction.", "Wavevectors q are in the reciprocal axes of the conventional cell. After ≡ comes the shortest equivalent one.", "The values leave out spin–orbit coupling.", "The remaining notes are on the crystal's structure and ground state.", "The gap in r²SCAN+U may be too narrow, but a U on Mo or W can also open a gap in a crystal that is really a metal.", "r²SCAN+U can choose the wrong magnetic order, or give one to a crystal that really has none.", "A U can give moments to a compound with one d electron that really has none, as it does the metal SrVO₃, and VO₂, whose ions really pair.", "With a U, an order of the d orbitals can distort a crystal far more than it really does."], "caution": "Some of these results are doubtful; see the notes after them.", "values": {"has_imaginary_modes": false, "highest_frequency_cm-1": 740, "optical_frequencies_at_gamma_cm-1": [69, 72, 95, 103, 104, 158, 164, 174, 185, 193, 196, 198, 223, 224, 258, 259, 266, 267, 280, 284, 296, 296, 300, 312, 312, 314, 327, 417, 434, 459, 464, 497, 505, 507, 514, 523, 525, 531, 534, 541, 552, 598, 627, 634, 652, 653, 659, 666, 704, 706, 710], "highest_longitudinal_frequency_at_gamma_cm-1": 740, "frequencies_at_zone_boundary_cm-1": {"q = (1/2, 1/2, 0)": [44, 63, 72, 90, 109, 113, 126, 149, 162, 166, 170, 177, 186, 196, 206, 217, 221, 226, 227, 246, 255, 258, 263, 279, 287, 300, 323, 327, 351, 372, 444, 448, 471, 472, 502, 505, 508, 530, 532, 535, 541, 547, 583, 607, 617, 620, 630, 654, 666, 667, 679, 698, 718, 722], "q = (0, 0, 1/2)": [44, 44, 48, 48, 72, 72, 106, 106, 166, 166, 184, 184, 206, 206, 210, 210, 235, 235, 272, 272, 281, 281, 291, 291, 298, 298, 313, 313, 321, 321, 425, 425, 465, 465, 505, 505, 514, 514, 524, 524, 534, 534, 545, 545, 631, 631, 653, 653, 659, 659, 705, 705, 712, 712], "q = (1, 0, 0) ≡ (0, 1, 0)": [57, 70, 79, 91, 109, 113, 145, 151, 163, 166, 169, 174, 177, 182, 185, 209, 224, 230, 248, 249, 262, 263, 274, 277, 282, 297, 332, 334, 369, 384, 440, 445, 449, 452, 481, 481, 515, 535, 542, 543, 564, 572, 600, 605, 616, 617, 634, 647, 657, 666, 667, 681, 711, 717], "q = (1/2, 1/2, 1/2)": [60, 62, 79, 84, 104, 104, 146, 146, 157, 158, 169, 179, 188, 196, 206, 206, 225, 227, 233, 244, 255, 258, 264, 279, 292, 293, 324, 325, 362, 364, 444, 448, 470, 476, 504, 504, 519, 520, 531, 537, 540, 543, 585, 600, 619, 623, 632, 653, 667, 674, 675, 696, 715, 723], "q = (1, 0, 1/2) ≡ (0, 1, 1/2)": [69, 69, 89, 89, 99, 99, 155, 155, 160, 160, 171, 171, 182, 182, 194, 194, 229, 229, 249, 249, 263, 263, 275, 275, 289, 289, 333, 333, 377, 377, 442, 442, 451, 451, 481, 481, 527, 527, 538, 538, 573, 573, 592, 592, 624, 624, 641, 641, 658, 658, 677, 677, 714, 714]}, "dispersion_cm-1": {"(ζ, 0, 0)": {"ζ = 0": [0, 0, 0, 69, 72, 103, 104, 105, 161, 164, 174, 186, 195, 198, 205, 223, 224, 259, 260, 266, 267, 284, 296, 296, 300, 311, 312, 314, 327, 335, 417, 434, 464, 476, 498, 505, 507, 514, 525, 531, 534, 537, 552, 595, 627, 634, 652, 653, 656, 659, 704, 706, 710, 728], "ζ = 1/2*": [52, 76, 79, 84, 122, 124, 128, 143, 147, 156, 166, 175, 196, 197, 203, 205, 219, 224, 234, 245, 246, 265, 276, 292, 297, 298, 309, 312, 360, 377, 439, 445, 475, 478, 497, 507, 509, 515, 526, 529, 546, 555, 590, 605, 609, 625, 633, 650, 662, 675, 687, 690, 716, 727], "ζ = 1": [57, 70, 79, 91, 109, 113, 145, 151, 163, 166, 169, 174, 177, 182, 185, 209, 224, 230, 248, 249, 262, 263, 274, 277, 282, 297, 332, 334, 369, 384, 440, 445, 449, 452, 481, 481, 515, 535, 542, 543, 564, 572, 600, 605, 616, 617, 634, 647, 657, 666, 667, 681, 711, 717]}, "(0, ζ, 0)": {"ζ = 0": [0, 0, 0, 69, 72, 95, 103, 104, 158, 164, 185, 186, 193, 196, 198, 223, 224, 258, 259, 266, 279, 280, 284, 296, 300, 305, 312, 314, 327, 338, 434, 459, 464, 478, 497, 507, 514, 516, 523, 525, 534, 541, 552, 598, 627, 634, 643, 652, 659, 666, 672, 704, 710, 710], "ζ = 1/2*": [47, 57, 65, 86, 102, 107, 114, 115, 160, 164, 174, 179, 185, 187, 200, 208, 224, 235, 253, 262, 269, 271, 280, 288, 293, 298, 325, 326, 357, 368, 445, 450, 453, 463, 489, 493, 510, 528, 531, 537, 546, 567, 570, 592, 622, 632, 648, 651, 655, 667, 669, 689, 709, 713], "ζ = 1": [57, 70, 79, 91, 109, 113, 145, 151, 163, 166, 169, 174, 177, 182, 185, 209, 224, 230, 248, 249, 262, 263, 274, 277, 282, 297, 332, 334, 369, 384, 440, 445, 449, 452, 481, 481, 515, 535, 542, 543, 564, 572, 600, 605, 616, 617, 634, 647, 657, 666, 667, 681, 711, 717]}, "(0, 0, ζ)": {"ζ = 0": [0, 0, 0, 69, 72, 103, 104, 104, 161, 164, 174, 192, 196, 198, 218, 223, 224, 259, 266, 267, 273, 284, 289, 296, 296, 300, 312, 313, 314, 327, 417, 434, 464, 466, 505, 507, 510, 514, 523, 525, 531, 534, 541, 552, 627, 634, 652, 653, 657, 659, 704, 705, 706, 710], "ζ = 1/4*": [23, 25, 38, 62, 65, 95, 104, 105, 162, 167, 176, 190, 199, 200, 218, 219, 223, 250, 266, 275, 276, 283, 289, 295, 297, 299, 313, 314, 315, 326, 420, 431, 464, 465, 505, 506, 512, 514, 523, 525, 532, 534, 542, 550, 628, 633, 652, 653, 658, 659, 704, 706, 708, 712], "ζ = 1/2": [44, 44, 48, 48, 72, 72, 106, 106, 166, 166, 184, 184, 206, 206, 210, 210, 235, 235, 272, 272, 281, 281, 291, 291, 298, 298, 313, 313, 321, 321, 425, 425, 465, 465, 505, 505, 514, 514, 524, 524, 534, 534, 545, 545, 631, 631, 653, 653, 659, 659, 705, 705, 712, 712]}}, "density_of_states": {"bin_width_cm-1": 40, "percent_of_modes": [0, 5, 6, 5, 9, 8, 7, 9, 3, 2, 1, 6, 7, 8, 3, 6, 7, 5, 1]}, "mean_frequency_cm-1": 371, "mean_frequency_by_element_cm-1": {"Ca": 188, "Mo": 248, "Sb": 224, "O": 447}, "debye_temperature_of_the_mean_frequency_K": 712, "widest_gap_cm-1": 32, "branch_groups": [{"branches": 30, "range_cm-1": [0, 385], "kinetic_energy_percent": {"O": 46, "Ca": 20, "Sb": 17, "Mo": 17}}, {"branches": 24, "range_cm-1": [417, 740], "kinetic_energy_percent": {"O": 92}}], "zero_point_energy_meV_per_atom": 69.1, "vibrational_free_energy_meV_per_atom": {"50 K": 69, "100 K": 67, "200 K": 58, "298 K": 42, "600 K": -43, "1000 K": -210}, "vibrational_entropy_J_per_K_mol_atoms": {"50 K": 1.4, "100 K": 4.9, "200 K": 12.4, "298 K": 19.1, "600 K": 33.9, "1000 K": 46.0}, "isochoric_heat_capacity_J_per_K_mol_atoms": {"50 K": 2.9, "100 K": 7.5, "200 K": 14.6, "298 K": 18.7, "600 K": 23.0, "1000 K": 24.2}, "isochoric_specific_heat_at_298_K_J_per_g_K": 0.475, "mean_on_site_force_constant_N_per_m": {"Ca": 94, "Mo": 522, "Sb": 578, "O": 220}, "rms_displacement_along_one_axis_at_298_K_Å": {"Ca": 0.095, "Mo": 0.081, "Sb": 0.077, "O": 0.093}, "rms_displacement_along_one_axis_at_0_K_Å": {"Ca": 0.051, "Mo": 0.035, "Sb": 0.033, "O": 0.057}, "rms_displacement_by_axis_at_298_K_Å": {"Ca": {"a": 0.098, "b": 0.102, "c": 0.082}, "Mo": {"a": 0.067, "b": 0.075, "c": 0.098}, "Sb": {"a": 0.068, "b": 0.076, "c": 0.085}, "O": {"a": 0.091, "b": 0.095, "c": 0.093}}}, "structure": {"cell": {"a": 5.164, "b": 9.353, "c": 9.93, "beta": 91.25}, "sites": [["Ca", "4a", 0, 0, 0], ["Mo", "4e", 0, 0.3372, 0.25], ["Sb", "4e", 0, 0.6599, 0.25], ["O", "8f", 0.1274, 0.4955, 0.1408], ["O", "8f", 0.1843, 0.1799, 0.141], ["O", "8f", 0.1903, 0.1902, 0.6434]], "relaxed_in": "r²SCAN+U (U = 2.7 eV on Mo)", "starting_structure": "a calculated one from the Alexandria database"}, "ground_state": {"method": "r²SCAN+U", "program": "dft", "energy_above_hull_meV_per_atom": 101, "magnetic_order": "antiferromagnetic"}, "notes_on_the_results": {"notes": ["The zone's boundary is listed only where a wave doubles the cell. The softest mode there has 41% of its kinetic energy on Mo, 23% on Ca, 21% on Sb and 15% on O. Ca moves furthest.", "The forces are those of its calculated antiferromagnetic order at 0 K.", "Its d or f orbitals are ordered, and how its modes split depends on which of their states the search found.", "The remaining notes are on the crystal's structure and ground state.", "The crystal's relaxation began in space group P-31c with 18 atoms in the primitive cell, and didn't keep that symmetry."]}, "run_times": {"this_property": ["r²SCAN+U single point, 134 runs (spin-polarised): from 34 s (36 atoms, 64 k-points) to 4.4 min (72 atoms, 32 k-points) on 16 vCPUs, summing to 3.0 h.", "PBEsol+U single point, 2 runs (36 atoms, 24 k-points, spin-polarised): 25 to 31 s each on 4 vCPUs (AMD EPYC).", "PBEsol+U single point (36 atoms, 84 k-points, spin-polarised): 23 s on 16 vCPUs (AMD EPYC).", "PBEsol+U search for the lowest filling of the orbitals (36 atoms, 6 k-points, spin-polarised, light settings): 2.5 min on 4 vCPUs (AMD EPYC).", "PBEsol+U relaxation (36 atoms, 24 k-points, spin-polarised, 8 steps): 28 s on 16 vCPUs (AMD EPYC).", "PBEsol+U single point with band energies, 3 runs (36 atoms, 84 k-points, spin-polarised): from 27 s (bands at 10 k-points) to 81 s (bands at 75 k-points) on 16 vCPUs (AMD EPYC), summing to 2.6 min.", "PBEsol+U DFPT permittivity and Born charges with their ground state (36 atoms, 54 k-points, further k-points of its own for the field's response, spin-polarised): 1.9 min on 16 vCPUs (AMD EPYC).", "phonopy, phonon spectrum and thermal properties from given force constants (18 atoms): 8 s on 4 vCPUs (AMD EPYC).", "phonopy, phonon density of states from given force constants (18 atoms): 5 s on 4 vCPUs (AMD EPYC).", "phonopy, phonon dispersion from given force constants (18 atoms): 2 s on 4 vCPUs (AMD EPYC).", "Together these used 50 vCPU-hours."]}}